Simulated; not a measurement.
{"title": "A matched pair for the selective deposition of Ru: Ru(PhEt)(Et-chd), with no inhibitor, on TiN(100) and on SiO₂", "precursor": "Ru(PhEt)(Et-chd) [(1-ethyl-1,4-cyclohexadiene)(ethylbenzene)ruthenium]", "co-reactant": "H₂ [hydrogen]", "series": ["Selective deposition: Ru(PhEt)(Et-chd) [(1-ethyl-1,4-cyclohexadiene)(ethylbenzene)ruthenium], with no inhibitor, on two surfaces. The first is each member in turn, and the second is amorphous SiO₂ with 4.1 OH per nm²", "Selective deposition: each precursor, with no inhibitor, on two surfaces. The first is bare TiN(100), and the second is amorphous SiO₂ with 4.1 OH per nm²"], "method": "Plane-wave PAW DFT, on periodic slabs. Learned potentials quenched any glass and proposed the poses and paths, and r²SCAN+rVV10 refined the lowest, so it gives the structures, bond lengths and charges. The other functionals' energies are single points on those structures, with hybrids only where the slab has a gap. A lower pose or path may exist, and only a few sorts of first reaction were searched.", "known_errors": "Such calculations failed our test of whether they predict a measured selectivity. A kinetic rule, which we fixed beforehand, turned their energies into a call of growth on one surface, on the other, or with no selectivity. It was right for 22 of 50 published cases (44%), where always saying “no selectivity” is right for 25. Of the 25 selective cases it got 6 and had 3 backwards, and it called 9 of the other 25 selective. Where all the functionals agreed it was right for 19 of 38. On 24 further cases it got 11, as does that same guess. This tests the slabs, the energies and that rule together, and says nothing of any one energy's accuracy. The simpler comparisons of rates that are given here weren't tested themselves, and neither they nor the methods' agreement should be read as a forecast of whether or where a film grows. Each surface is one small, ideal patch, which is taken to stay as it is. A rate is that of the most reactive site that was found, however scarce, so a face with few such sites can seem as reactive as one with many. Steps, grain boundaries, dirt, later reactions, the precursor's decomposition in the gas and the growth of nuclei are left out, so a ratio of first steps' rates isn't a film's selectivity. This method's transition states missed our check against measurements: r²SCAN+rVV10 put 18 of 19, mostly of small molecules on silicon and metals, lower against the gas than experiments do, and was off by 0.38 eV on average (76% of their mean size, or 3.7 decades in a rate at 250 °C), and rev-vdW-DF2 by 0.30 eV (59%). A second check judged r²SCAN+rVV10's mean errors by pass marks that we fixed beforehand. Its measurements are mostly of small molecules, and its desorptions mostly of weakly bound ones, near 200 K. The 55 free-energy barriers to desorption from metals were 22% off, mostly too high, which passes, but is no better than guessing one value for all (rev-vdW-DF2 was 30% off, mostly too low, and misses). Without Au and Ag r²SCAN+rVV10's error is 32%, which would miss. The 31 on bare oxides and graphite were 18% off, which passes (rev-vdW-DF2 was 29% off, and misses). The 20 prefactors of desorption were 1.5 decades off, mostly too high, which only just passes, but is no better than guessing one value for all. The 16 free-energy barriers to a first reaction on metals were 26% off, mostly too low, which misses (rev-vdW-DF2 was 26% off, mostly too low, and misses). The 14 free-energy barriers to a layer's decomposition on metals were 51% off, mostly too high, which misses, and is no better than guessing one value for all (rev-vdW-DF2 was 50% off, and misses). The worst was four times too high, in a perfect layer that left its fragments no free site, and 3 more layers gave no value. The 10 chances that a precursor reacts at a collision were 4.2 decades off, too high in 8, which misses, and is no better than guessing one value for all (rev-vdW-DF2 was 4.0 decades off, too high in 8, and misses). About half of those references are our estimates from the dose that saturates a face, whereas the calculation is for its best site. The 12 chances that H₂ or CH₄ reacts at a collision with a metal were 1.6 decades off, too high in 12, which passes (rev-vdW-DF2 was 1.0 decades off, too high in 10, and passes). The 43 full layers' densities were 27% off, which misses. On metals the outcome was right for 42 of 43 molecules that react on heating, and 18 of 27 that leave whole, which misses. Another 5 of its slowest cases hadn't ended. No rate was checked for a precursor of Mo, Ru or Hf, on a native oxide, or for any precursor on a layer. The SiO₂ slab isn't in its lowest form. The values here count from the slab as it was prepared, unless they say otherwise.", "definitions": "Energies are electronic ones, in eV, with no zero-point term. A binding energy, a top and a reaction energy count from the surface and the molecule apart, and are negative where they lie lower. A reaction's top is its highest saddle, or what stands in for one, and its products may lie higher still. Its barrier is that top above the whole molecule's bound state, as it's given. No barrier was searched between that state and the gas or a path's start, so the desorption barrier is taken as the binding's size. A reaction's values are those of the site where its path was followed, and its product may lie lower at another. A table of the fastest reaction's rates takes each method's own fastest at each temperature. A star marks what is bound to the surface, and ·H a molecule or ligand that has taken up a hydrogen.", "rates": {"about": "Rates are by transition-state theory, from each named method's energies on r²SCAN+rVV10's structures, with a value for each temperature. The spread is the range of the methods' logarithms. rev-vdW-DF2 and optB88-vdW are close kin, so their agreement shows little. Gases are ideal, with their translation, rigid rotation, symmetry number and spin. Calculated vibrations are r²SCAN+rVV10's harmonic ones, of the whole molecule and of the surface's light atoms that it engages. A small imaginary one counts as real, and any under 50 cm⁻¹ is raised to that. Estimated vibrations come from a rule of ours, which turns a gas's rigid motions into soft vibrations and is fitted to calculated ones, so their prefactors are only typical ones. On 919 calculated states, most of them outside that fit, it misses the free energy's thermal part by 12% on average (about 13-fold in a rate at 280 °C), and by far more with bulky ligands, so it's shifted to match a like calculated state where there is one. Where H₂ meets a precursor's fragment, the estimate for a top or an added product is instead the median of the like calculated ones, which misses those by 7% on average. Every site is taken to cover 0.2 nm², to match the calculated one, to ignore its neighbours and to trap each molecule that strikes it while it's empty. Desorption follows from that by detailed balance. “At once” marks a constant over kT/h, about 10¹³ s⁻¹, where this theory fails and no spread is given. A reaction's rate is how fast an unreacted site is converted for good, if that were its only reaction. A product can fall back until its by-product leaves, or until a further step uses it up, which is assumed to take a second. Only the time that a site spends unreacted is counted, so a rate can exceed that step's. An H atom that splits off an arriving molecule on a metal is assumed not to return. The rate includes the wait for a molecule, so it can't exceed the collisions, and methods that all reach that limit may still differ on the barrier. Tunnelling, other conformers and a weakly bound molecule's free gliding are left out, so the spread isn't the whole error. These are single steps on an ideal face, and not rates of growth.", "celsius": [150, 250, 350], "pressures_Pa": {"precursor": 10, "co-reactant": 100}}, "surfaces": {"TiN(100)": {"is": "bare TiN(100)", "work_function_eV": {"r²SCAN+rVV10": 2.79}}, "SiO₂": {"is": "amorphous SiO₂ with 4.1 OH per nm²", "note": "This is one patch of 1.5 nm² of one glass, whose sites differ from each other and from other patches'. It has strained small rings, and hollows about 5 Å deep.", "its_form_here": "These are the values of another form of the surface, 0.02 eV below the prepared one in r²SCAN+rVV10, to which it relaxed once a molecule was taken off.", "slab's_band_edges_from_the_vacuum_eV": {"r²SCAN+rVV10": {"highest_filled": -7.92, "lowest_empty": -1.73}, "HSE06-D3(BJ)": {"highest_filled": -8.86, "lowest_empty": -1.54}}}}, "precursor_on_the_clean_surfaces": {"TiN(100)": {"cell": "1.16 nm², 104 atoms before the gas, 3×3 k-points and 510 eV", "doubts": ["Some of these results are doubtful; see the notes after them."], "whole_molecule": {"shortest_distances_Å": {"its H to the face's Ti": 2.38}, "its_most_stretched_bond": "Ru–C, by 4%", "bader_charge_of_the_bound_molecule_e": -0.11, "binding_energy_eV": {"r²SCAN+rVV10": -1.24, "rev-vdW-DF2": -1.01, "optB88-vdW": -1.31, "spread": "0.30 eV (24%)"}, "vibrations": "calculated", "desorption": {"log10_prefactor_per_second_at_250_C": 18.2, "log10_rate_constant_per_second": {"r²SCAN+rVV10": [4.2, 6.9, 8.7], "rev-vdW-DF2": [7.0, 9.2, 10.6], "optB88-vdW": [3.4, 6.2, 8.1], "spread": [3.6, 3.0, 2.5]}}}, "fastest_reaction_by_r²SCAN+rVV10_at_250_C": {"equation": "Ru(PhEt)(Et-chd) → Ru(PhEt)* + Et-chd*", "doubts": ["Some of these results are doubtful; see the notes after them."], "sort": "scission of its Ru–Et-chd bond", "lengths_at_its_top_Å": {"Ru–C, parting": 2.12}, "bader_charge_of_the_gas's_atoms_at_its_end_e": -0.46, "barrier_eV": {"r²SCAN+rVV10": 1.35, "rev-vdW-DF2": 1.4, "optB88-vdW": 1.29, "spread": "0.11 eV (8%)"}, "top_eV": {"r²SCAN+rVV10": 0.11, "rev-vdW-DF2": 0.39, "optB88-vdW": -0.02, "spread": "0.41 eV (373%)"}, "reaction_energy_eV": {"r²SCAN+rVV10": -2.43, "rev-vdW-DF2": -2.07, "optB88-vdW": -2.49, "spread": "0.42 eV (17%)"}, "vibrations": "calculated", "log10_prefactor_per_second_at_250_C": 13.0, "notes_on_the_results": {"doubts": ["Another proposed path, which might be lower, came to nothing in DFT.", "Its saddle is very loose, or another motion's.", "On its path the molecule comes near its periodic image, so the values include that contact.", "Its reaction energy is that of a lower form of the product, to which no way was calculated."]}}, "log10_rate_of_the_fastest_reaction_per_site_per_second": {"r²SCAN+rVV10": [-3.4, -2.8, -2.5], "rev-vdW-DF2": [-6.5, -5.5, -4.8], "optB88-vdW": [-2.4, -1.5, -1.5], "spread": [4.1, 4.0, 3.3]}, "other_reactions": [{"equation": "Ru(PhEt)(Et-chd) → Ru(Et-chd)* + PhEt*", "notes_on_the_results": {"doubts": ["No path was found."]}}], "notes_on_the_results": {"doubts": ["The bound molecule comes within 2.4 Å of its periodic image, so its energy includes that contact.", "The lowest pose, at -1.90 eV in r²SCAN+rVV10, has one of the molecule's own bonds open. It isn't taken as the bound molecule, as a reaction's path opens such a bond on its way. That can be easy, and a molecule that settles in that pose is held more firmly, and may face higher barriers, than is given.", "No result was reached for scission of its Ru–PhEt bond, which might be fast."]}}}, "co_reactant_on_the_clean_surface": {"TiN(100)": {"cell": "1.16 nm², 104 atoms before the gas, 3×3 k-points and 510 eV", "whole_molecule": {"shortest_distances_Å": {"its H to the face's Ti": 2.24}, "bader_charge_of_the_bound_molecule_e": -0.02, "binding_energy_eV": {"r²SCAN+rVV10": -0.18, "rev-vdW-DF2": -0.12, "optB88-vdW": -0.13, "spread": "0.06 eV (33%)"}, "vibrations": "calculated", "desorption": {"log10_rate_constant_per_second": {"r²SCAN+rVV10": ["at once", "at once", "at once"], "rev-vdW-DF2": ["at once", "at once", "at once"], "optB88-vdW": ["at once", "at once", "at once"]}}}, "fastest_reaction_by_r²SCAN+rVV10_at_250_C": {"equation": "H₂ → H* + H*, on the face's metal atoms", "doubts": ["Some of these results are doubtful; see the notes after them."], "sort": "scission of its H–H bond on the face's metal atoms", "lengths_at_its_top_Å": {"H–H, parting": 1.4}, "bader_charge_of_the_gas's_atoms_at_its_end_e": -1.01, "barrier_eV": {"r²SCAN+rVV10": 1.18, "rev-vdW-DF2": 1.27, "optB88-vdW": 1.26, "spread": "0.09 eV (8%)"}, "top_eV": {"r²SCAN+rVV10": 1.01, "rev-vdW-DF2": 1.16, "optB88-vdW": 1.13, "spread": "0.15 eV (15%)"}, "reaction_energy_eV": {"r²SCAN+rVV10": 0.34, "rev-vdW-DF2": 0.64, "optB88-vdW": 0.52, "spread": "0.30 eV (88%)"}, "vibrations": "calculated", "log10_prefactor_per_second_at_250_C": 12.2, "notes_on_the_results": {"doubts": ["By r²SCAN+rVV10 at 250 °C its H could return within a second, so its rate holds only if that H is carried off."]}}, "log10_rate_of_the_fastest_reaction_per_site_per_second": {"r²SCAN+rVV10": [-7.3, -5.1, -3.6], "rev-vdW-DF2": [-9.1, -6.6, -4.8], "optB88-vdW": [-8.8, -6.3, -4.6], "spread": [1.8, 1.5, 1.2]}, "other_reactions": [{"equation": "H₂ → H* + H*, with one H going to the face's N", "r²SCAN+rVV10": {"top_eV": 0.68, "reaction_energy_eV": 0.59}, "notes_on_the_results": {"doubts": ["At 250 °C its product mostly falls back."]}}]}}, "co_reactant_on_what_the_precursor_leaves_at_250_C": {"SiO₂": {"the_fragment": "It's the product of O–H* + Ru(PhEt)(Et-chd) → O–Ru(PhEt)(Et-chd·H)*. The fragment is taken as given. By r²SCAN+rVV10 at 250 °C and 10 Pa it forms at 10^3.9 s⁻¹ for each site, and falls back at 10^7.6 s⁻¹. That first reaction has doubts of its own. ·H₂ marks a ligand that has taken up two hydrogens. An atom that is called the face's may be the fragment's.", "cell": "1.45 nm², 140 atoms before the gas, 1×1 k-points and 540 eV", "whole_molecule": {"shortest_distances_Å": {"its H to the face's O": 2.64}, "bader_charge_of_the_bound_molecule_e": 0.0, "binding_energy_eV": {"r²SCAN+rVV10": -0.07, "rev-vdW-DF2": -0.08, "optB88-vdW": -0.11, "HSE06-D3(BJ)": -0.09, "ωB97M-V": -0.09, "spread": "0.04 eV"}, "vibrations": "calculated", "desorption": {"log10_rate_constant_per_second": {"r²SCAN+rVV10": ["at once", "at once", "at once"], "rev-vdW-DF2": ["at once", "at once", "at once"], "optB88-vdW": [12.9, 12.9, 13.0], "HSE06-D3(BJ)": ["at once", "at once", 13.1], "ωB97M-V": ["at once", "at once", 13.1]}}}, "fastest_reaction_by_r²SCAN+rVV10_at_250_C": {"equation": "Ru(PhEt)(Et-chd·H)* + H₂ → RuH(PhEt)(Et-chd·H)* + H*, with that H on an atom that held the fragment, and then RuC₁₆H₂₄ leaves to the gas", "doubts": ["Some of these results are doubtful; see the notes after them."], "sort": "scission of its H–H bond across the fragment's bond to the face", "lengths_at_its_top_Å": {"H–H, parting": 0.75, "H–O, forming": 2.53, "Ru–H, forming": 3.1}, "barrier_eV": {"r²SCAN+rVV10": 0.83, "rev-vdW-DF2": 0.83, "optB88-vdW": 0.8, "HSE06-D3(BJ)": 0.71, "ωB97M-V": 0.74, "spread": "0.12 eV (14%)"}, "reaction_energy_with_the_by_product_in_the_gas_eV": {"r²SCAN+rVV10": 1.11, "rev-vdW-DF2": 1.04, "optB88-vdW": 1.51, "HSE06-D3(BJ)": 1.09, "ωB97M-V": 1.23, "spread": "0.47 eV (42%)"}, "desorption_barrier_of_the_by_product_eV": {"r²SCAN+rVV10": 1.49, "rev-vdW-DF2": 1.35, "optB88-vdW": 1.76, "HSE06-D3(BJ)": 1.61, "ωB97M-V": 1.59, "spread": "0.41 eV (28%)"}, "vibrations": "calculated and estimated", "log10_prefactor_per_second_at_250_C": 12.2, "notes_on_the_results": {"doubts": ["Its saddle is very loose, or another motion's.", "Its by-product was taken away and the rest relaxed. A short scan of any bond that held it met nothing harder than the reaction itself, but no saddle was searched for, so the rate is an upper limit.", "A path with a saddle 0.68 eV lower was passed over, for its poorer product or its other stages."]}}, "log10_rate_of_the_fastest_reaction_per_site_per_second": {"r²SCAN+rVV10": [-4.1, -2.4, -1.2], "rev-vdW-DF2": [-4.1, -2.4, -1.2], "optB88-vdW": [-3.3, -1.9], "HSE06-D3(BJ)": [-1.9, -0.7, 0.1], "ωB97M-V": [-3.2, -1.7, -0.4]}, "other_reactions": [{"equation": "Ru(PhEt)(Et-chd·H)* + H₂ → RuH(PhEt)* + Et-chd·H₂", "r²SCAN+rVV10": {"reaction_energy_with_the_by_product_in_the_gas_eV": 0.34}, "notes_on_the_results": {"doubts": ["A path with a saddle 0.34 eV lower was passed over, for its poorer product or its other stages."]}}, {"equation": "Ru(PhEt)(Et-chd·H)* + H₂ → Ru(Et-chd·H)(H₂)* + PhEt", "doubts": ["Some of these results are doubtful; see the notes after them."], "r²SCAN+rVV10": {"reaction_energy_with_the_by_product_in_the_gas_eV": 1.36}, "notes_on_the_results": {"doubts": ["Its top is a constrained structure, and no saddle."]}}]}}, "comparison": {"about": "These are calculated steps on ideal slabs, and no forecast of whether or where a film grows, even where the methods agree. A rule that we built on such steps called 22 of 50 published cases of selective deposition rightly (44%), where always saying “no selectivity” gets 25. What follows comes from the same states as the rates above. The precursor's uptake is how often an empty site gains it for at least a second. Where the bound molecule stays that long, every collision is assumed to count, less any that a calculated saddle before that state turns back. Otherwise it's the collisions times the chance of its likeliest reaction that leaves its central atom there. It has a range where a product can fall back or carry that atom off, or where the whole molecule, if it ignored its neighbours, would fill most sites but leaves within a second, as the further step that uses that state up takes a second or no time. Where r²SCAN+rVV10 has a by-product leave within that second, its calculated exit is the further step, and gives no range.", "log10_of_the_precursor's_uptake_on_TiN(100)_over_that_on_SiO₂": {"r²SCAN+rVV10": ["-7.2 to -2.9", "-6.6 to 0.6", "-5.7 to 1.9"], "rev-vdW-DF2": ["-10.2 to -4.1", "-8.2 to -0.4", "-6.7 to 0.4"], "optB88-vdW": ["-4.9 to 0.9", "-5.7 to -1.1", "-5.6 to 0.3"], "spread": [5.3, 2.5, 1.6]}, "at_250_C": "By r²SCAN+rVV10, on TiN(100) the precursor is taken up by reacting (Ru(PhEt)(Et-chd) → Ru(PhEt)* + Et-chd*), at about 10^-3 s⁻¹. On TiN(100) that reaction may have an easier way than the one that is given, so the rate may be too low. On TiN(100) a reaction whose path wasn't found could be faster. On SiO₂ the precursor is taken up by reacting (O–H* + Ru(PhEt)(Et-chd) → O–Ru(PhEt)(Et-chd·H)*), at very roughly 10^-3 s⁻¹, or at very roughly 10^4 s⁻¹ if that product, which can fall back, is used up at once. On SiO₂ the top is approximate, so the rate is rough. On SiO₂ part of that reaction's way has no calculated top, so the rate may be too high. On SiO₂ that reaction may have an easier way than the one that is given, so the rate may be too low. Its calculated uptake is left undecided between the two by r²SCAN+rVV10 and rev-vdW-DF2, but at least tenfold faster on SiO₂ by optB88-vdW."}, "run_times": {"about": "Measured hours of all the calculations that this pair draws on, most of which other records share. A card is a GPU.", "programs": ["dft", "dft", "PET-MAD-S 1.6.0", "simple-dftd3 1.7"], "r²SCAN+rVV10": {"core_hours": 1336.27, "card_hours": 2.01}, "rev-vdW-DF2": {"core_hours": 68.5}, "optB88-vdW": {"core_hours": 62.94}, "HSE06-D3(BJ)": {"core_hours": 30.07, "card_hours": 0.14}, "ωB97M-V": {"core_hours": 180.86, "card_hours": 0.37}, "searches, and other runs": {"core_hours": 348.46, "card_hours": 0.26}}}